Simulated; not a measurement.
{"material": "amorphous B₇₅N₁₈H₇ at 2.469 g/cm³", "family": "covalent amorphous films", "design": {"base": "B", "second": "N", "second_percent": 18, "third": "H", "third_percent": 7, "fourth": null, "fourth_percent": 0, "packing": 90}, "nominal_atomic_percent": {"B": 75.0, "H": 7.0, "N": 18.0}, "method": "One cell of this glass, which learned potentials quenched from the melt and DFT then relaxed. One cell's values scatter about the glass's. Springs hindered gas molecules from forming while it was hot, and where there is Si they also hinder any O from bonding to C or H. The density is an input. So fast a quench leaves far more dangling bonds than a real film has, and the composition may really crystallise or unmix. VASP then calculated the cells in r²SCAN+rVV10 at one k-point, without spin. A cell counts as relaxed if no force is over 0.15 eV/Å. A learned potential proposes how the ions follow a strain or a field, and directions in which it slides are pinned. That can leave one cell's modulus a fifth too high. The moduli are Voigt's averages, an upper bound. Neighbours are counted within 0.4 Å of the sum of their covalent radii but not across four-membered rings, and their means are over the atoms other than hydrogen. The mean bond length averages each kind of bond's median, and leaves out bonds to hydrogen. The formation energy is from the elements' crystals and molecules, whose runs had their own cutoff and k-meshes, with no correction. The electrons' responses are plain r²SCAN's. The spectrum is of independent electrons on a finer mesh, with the empty bands raised by HSE06's shift. The index is at 633 nm, from ε∞ in a finite field, with that spectrum's dispersion. A defect's absorption can pull a cell's index below √ε∞.", "check_against_measurements": {"summary": "Against measurements on deposited films, at their measured densities, this method's mean error, and its root-mean-square error in a change, were: Young's modulus 15% high and 31% (9 cases, and 4 with no value); index 31% high and 76% (10 cases, and 7 with no value); dielectric constant κ 4% low and 23% (13 cases, and 1 with no value). Over amorphous materials of all sorts, they were 1% high and 2% for 50 bond lengths, and 1% high and 13% for 53 coordination numbers. The index did no better than predicting no change. No formation energy or thermal conductivity was compared.", "properties": {"Young's modulus": {"bar": "missed, with an error in a change of 31%, against a bar of 22% and 143% for predicting no change", "least_change_taken_as_resolved": "37%"}, "dielectric constant κ": {"bar": "missed, with an error in a change of 23%, against a bar of 15% and 40% for predicting no change", "least_change_taken_as_resolved": "27%"}, "mean bond length": {"bar": "missed, with an error in a change of 2.7% among films, against a bar of 2% and 22% for predicting no change", "least_change_taken_as_resolved": "4%"}, "mean coordination number": {"bar": "missed, with an error in a change of 13% (15% among films), against a bar of 10% and 69% for predicting no change", "least_change_taken_as_resolved": "17%"}}, "failed": {"refractive index": "an error in a change of 76%, against a bar of 3.5% and 18% for predicting no change"}}, "atoms_in_the_cell": {"B": 78, "H": 7, "N": 19}, "density_g_per_cm3": 2.469, "youngs_modulus_gpa": 389.34, "mean_coordination": 4.887, "mean_bond_length_angstrom": 1.705, "formation_energy_ev_per_atom": -0.171, "pressure_gpa": -0.724, "bulk_modulus_gpa": 202.081, "shear_modulus_gpa": 165.13, "failures": [], "structure_from_the_learned_potential": {"cubic_cell_side_angstrom": 9.089, "positions_angstrom": {"B": [[3.574, 8.309, 7.968], [1.108, 2.647, 1.973], [2.002, 5.231, 1.005], [3.085, 8.312, 0.422], [1.708, 5.082, 7.569], [2.178, 5.318, 5.699], [7.698, 4.479, 5.138], [2.203, 7.326, 8.437], [1.994, 3.135, 7.995], [8.839, 8.748, 6.139], [4.836, 4.749, 4.525], [8.664, 3.268, 2.535], [4.113, 5.48, 8.525], [2.332, 1.308, 4.321], [4.626, 5.42, 2.863], [3.024, 0.506, 6.854], [0.283, 0.094, 8.043], [0.127, 5.992, 1.611], [6.877, 7.553, 5.766], [3.082, 0.734, 8.602], [6.594, 5.924, 8.763], [3.308, 4.219, 5.168], [7.799, 5.939, 2.492], [8.94, 3.073, 0.786], [7.845, 1.957, 0.11], [5.402, 1.315, 0.176], [8.22, 4.681, 7.011], [3.861, 1.154, 1.823], [0.521, 2.211, 4.994], [3.695, 0.904, 5.286], [0.332, 4.765, 0.323], [5.289, 1.778, 2.743], [0.957, 2.737, 6.663], [7.503, 6.015, 4.092], [7.316, 0.675, 6.082], [8.375, 3.047, 6.179], [1.268, 6.122, 4.528], [5.035, 6.486, 4.23], [1.574, 3.564, 0.582], [0.962, 7.947, 2.689], [5.788, 2.67, 5.704], [2.33, 7.39, 3.792], [6.142, 0.381, 3.423], [3.715, 2.265, 3.355], [5.306, 0.134, 1.978], [8.772, 6.879, 7.933], [7.181, 8.625, 9.043], [8.76, 6.174, 5.222], [2.31, 3.826, 6.512], [0.882, 0.507, 4.998], [3.794, 7.003, 2.953], [4.745, 7.875, 0.131], [2.852, 5.456, 2.549], [8.479, 3.258, 4.228], [7.939, 7.197, 1.316], [5.835, 3.678, 0.205], [2.472, 6.993, 5.492], [1.708, 9.064, 3.603], [5.633, 5.622, 1.526], [3.862, 7.671, 4.639], [1.313, 0.121, 6.618], [2.024, 4.6, 3.944], [1.658, 1.365, 7.707], [0.529, 7.636, 1.118], [3.459, 3.062, 8.961], [9.036, 6.646, 3.47], [8.338, 8.266, 2.667], [0.926, 3.377, 3.583], [8.042, 4.53, 1.429], [5.206, 1.557, 4.443], [3.903, 5.906, 5.609], [5.852, 4.998, 6.613], [8.374, 0.63, 4.674], [3.919, 8.261, 1.802], [5.091, 9.031, 5.026], [3.617, 3.987, 3.489], [2.44, 7.954, 6.79], [2.337, 1.295, 2.637]], "H": [[5.859, 2.734, 2.354], [4.951, 2.647, 6.582], [6.86, 2.25, 7.396], [7.736, 2.624, 3.25], [1.765, 0.902, 8.937], [4.958, 6.771, 7.109], [1.24, 1.35, 1.873]], "N": [[8.339, 7.277, 6.282], [4.622, 5.806, 6.952], [5.819, 9.001, 0.372], [6.412, 6.768, 4.68], [6.063, 4.241, 5.362], [5.175, 6.383, 0.218], [6.894, 5.122, 7.501], [6.39, 2.337, 0.085], [6.663, 4.76, 0.792], [0.715, 7.793, 8.665], [8.141, 0.586, 8.783], [6.212, 8.79, 6.062], [7.515, 7.139, 8.865], [3.935, 1.682, 0.289], [2.57, 5.799, 8.664], [7.637, 0.158, 3.477], [7.153, 2.135, 6.429], [0.209, 5.348, 7.906], [4.474, 4.049, 8.932]]}}, "structure_relaxed_by_dft": {"cubic_cell_side_angstrom": 9.089, "positions_angstrom": {"B": [[3.55, 8.311, 7.955], [1.144, 2.673, 1.973], [1.94, 5.277, 1.007], [3.084, 8.29, 0.409], [1.707, 4.999, 7.539], [2.175, 5.271, 5.74], [7.72, 4.474, 5.187], [2.229, 7.296, 8.447], [2.017, 3.16, 8.023], [8.856, 8.769, 6.152], [4.843, 4.758, 4.512], [8.667, 3.269, 2.562], [4.097, 5.462, 8.492], [2.265, 1.426, 4.332], [4.628, 5.457, 2.863], [2.993, 0.525, 6.871], [0.272, 0.099, 8.02], [0.158, 5.932, 1.563], [6.858, 7.575, 5.778], [3.059, 0.713, 8.633], [6.586, 5.923, 8.77], [3.324, 4.186, 5.155], [7.939, 5.871, 2.556], [8.917, 3.042, 0.839], [7.836, 1.94, 0.122], [5.408, 1.31, 0.13], [8.205, 4.668, 7.023], [3.936, 1.217, 1.798], [0.595, 2.197, 4.987], [3.644, 0.953, 5.268], [0.298, 4.724, 0.287], [5.324, 1.819, 2.718], [0.914, 2.706, 6.715], [7.51, 6.024, 4.121], [7.299, 0.709, 6.051], [8.38, 3.026, 6.209], [1.258, 6.051, 4.582], [5.019, 6.536, 4.234], [1.539, 3.565, 0.588], [0.976, 7.971, 2.713], [5.796, 2.674, 5.699], [2.263, 7.241, 3.732], [6.157, 0.391, 3.402], [3.751, 2.34, 3.213], [5.338, 0.143, 1.97], [8.772, 6.867, 7.921], [7.167, 8.621, 9.011], [8.737, 6.192, 5.247], [2.359, 3.715, 6.485], [0.833, 0.47, 4.967], [3.778, 7.045, 2.939], [4.731, 7.868, 0.14], [2.794, 5.538, 2.586], [8.49, 3.236, 4.256], [8.014, 7.145, 1.324], [5.844, 3.673, 0.183], [2.439, 6.963, 5.488], [1.728, 0.015, 3.594], [5.515, 5.556, 1.463], [3.817, 7.682, 4.67], [1.332, 0.177, 6.607], [2.019, 4.575, 3.986], [1.635, 1.363, 7.752], [0.551, 7.593, 1.095], [3.503, 3.028, 8.825], [9.061, 6.674, 3.552], [8.313, 8.223, 2.672], [0.965, 3.337, 3.611], [8.037, 4.539, 1.429], [5.217, 1.595, 4.427], [3.862, 5.893, 5.606], [5.84, 5.015, 6.608], [8.329, 0.631, 4.672], [3.876, 8.343, 1.842], [5.059, 9.055, 5.057], [3.611, 4.042, 3.432], [2.474, 7.955, 6.762], [2.41, 1.28, 2.635]], "H": [[5.992, 2.73, 2.354], [4.961, 2.65, 6.591], [6.861, 2.241, 7.41], [7.737, 2.636, 3.302], [1.775, 0.923, 8.991], [4.9, 6.783, 7.098], [1.313, 1.372, 1.87]], "N": [[8.342, 7.279, 6.314], [4.606, 5.806, 6.931], [5.81, 8.988, 0.361], [6.397, 6.772, 4.693], [6.061, 4.245, 5.358], [5.139, 6.379, 0.193], [6.876, 5.134, 7.508], [6.391, 2.328, 0.049], [6.638, 4.762, 0.811], [0.734, 7.774, 8.652], [8.123, 0.574, 8.766], [6.185, 8.798, 6.101], [7.515, 7.131, 8.89], [3.956, 1.674, 0.251], [2.552, 5.779, 8.633], [7.633, 0.132, 3.463], [7.133, 2.157, 6.429], [0.195, 5.326, 7.894], [4.492, 4.045, 8.901]]}}, "run_times": ["melt and quenches on learned NEPs in LAMMPS, and an anneal on PET-MAD-S 1.6, 6 runs (104 to 108 atoms): 5,794 to 6,267 s each on 4 vCPUs (AMD EPYC).", "r²SCAN+rVV10 relaxation in VASP, 6 runs (104 to 108 atoms): 342 to 1,065 s each on 16 vCPUs (AMD EPYC, Intel Xeon).", "r²SCAN response to a field in VASP, 4 runs (104 to 108 atoms): 637 to 1,008 s each on 16 vCPUs (AMD EPYC, Intel Xeon).", "r²SCAN+rVV10 force constants in VASP, 4 runs (104 to 108 atoms): 433 to 744 s each on 16 vCPUs (AMD EPYC, Intel Xeon).", "r²SCAN+rVV10 elastic constants in VASP, 6 runs (104 to 108 atoms): 621 to 1,127 s each on 16 vCPUs (AMD EPYC).", "HSE06 levels in VASP, 4 runs (104 to 108 atoms): 39 to 69 s each on 16 vCPUs (AMD EPYC, Intel Xeon).", "r²SCAN optical spectrum in VASP, 4 runs (104 to 108 atoms): 127 to 228 s each on 16 vCPUs (Intel Xeon)."]}